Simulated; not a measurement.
{"formula": "C16H22N10O10", "space_group": "P-1", "property": "refractive index and optical absorption", "method": {"name": "r²SCAN+rVV10 by independent particles, moved to HSE06's gap, without excitons, local fields, phonons or spin–orbit coupling", "program": "dft", "known_error": "In our tests on three crystals of molecules or rare-gas atoms the refractive index was 6 to 9% too high, partly because their relaxed cells are denser than the measured ones."}, "notes": ["Local fields, which are strong in a molecule or a molecular ion, would lower the index most along its bonds, and can halve the birefringence, though they hardly changed a carbonate's.", "The onsets rest on HSE06's gap, which is too narrow in such crystals, and leave out excitons, which lower a real edge and so take back much of that error, or reverse it. In our two tests, that gap lay 0.3 and 0.4 eV above the measured edge of absorption.", "Coordinates of k are in the reciprocal axes of the conventional cell.", "The remaining notes are on the crystal's structure and ground state.", "In a crystal of molecules, the gap in r²SCAN+rVV10 was typically 35 to 45% narrower than by G₀W₀ in our tests."], "structure": {"cell": {"a": 5.888, "b": 7.645, "c": 12.126, "alpha": 71.83, "beta": 81.51, "gamma": 86.11}, "sites": [["C", "2i", 0.1871, 0.3401, 0.4645], ["C", "2i", 0.2351, 0.2558, 0.0529], ["C", "2i", 0.2478, 0.6615, 0.4709], ["C", "2i", 0.2455, 0.1166, 0.0014], ["C", "2i", 0.2572, 0.4365, 0.9803], ["C", "2i", 0.2767, 0.1544, 0.8806], ["C", "2i", 0.2865, 0.4726, 0.8608], ["C", "2i", 0.2929, 0.0129, 0.8196], ["H", "2i", 0.1594, 0.0344, 0.7628], ["H", "2i", 0.2095, 0.2245, 0.1473], ["H", "2i", 0.2301, -0.026, 0.0548], ["H", "2i", 0.2312, 0.313, 0.5528], ["H", "2i", 0.2501, 0.5497, 0.0166], ["H", "2i", 0.2761, 0.8769, 0.8841], ["H", "2i", 0.3085, 0.2699, 0.4148], ["H", "2i", 0.3044, 0.6083, 0.7976], ["H", "2i", 0.3412, 0.7772, 0.4087], ["H", "2i", 0.3504, 0.5856, 0.5392], ["H", "2i", 0.4576, 0.0192, 0.7637], ["O", "2i", 0.0924, 0.1019, 0.3542], ["O", "2i", 0.1821, 0.4923, 0.241], ["O", "2i", 0.1941, 0.7733, 0.2469], ["O", "2i", 0.2765, 0.8662, 0.5965], ["O", "2i", 0.3218, 0.3739, 0.6986], ["N", "2i", 0.0379, 0.7304, 0.5282], ["N", "2i", 0.074, 0.8354, 0.5952], ["N", "2i", 0.1907, 0.5391, 0.4112], ["N", "2i", 0.1902, 0.6065, 0.2919], ["N", "2i", 0.295, 0.3341, 0.8121]], "relaxed_in": "r²SCAN+rVV10", "starting_structure": "a measured one from the Crystallography Open Database"}, "values": {"refractive_index_at_long_wavelengths": 1.76, "electronic_permittivity": 3.1, "refractive_index_at_589_nm": 1.81, "refractive_index_at_589_nm_by_polarisation": {"at 8° from a": 1.6, "at 32° from b": 1.82, "at 14° from c": 1.98}, "birefringence_at_long_wavelengths": 0.323, "birefringence_at_589_nm": 0.371, "abbe_number": 22, "onset_of_direct_absorption_at_1_per_μm_eV": 3.9, "onset_above_band_gap_eV": 0.03, "onset_of_direct_absorption_at_10_per_μm_eV": 4.46, "direct_absorption_at_589_nm_per_μm": 0, "efficiency_of_an_ideal_solar_cell_0.5_μm_thick_by_direct_absorption_percent": 0.1}, "ground_state": {"method": "r²SCAN+rVV10", "program": "dft", "energy_above_hull_meV_per_atom": 510, "magnetic_order": "none"}, "notes_on_the_results": {"notes": ["Every transition is moved up by 0.98 eV, which makes the least direct gap 3.90 eV, as in HSE06. The band gap in HSE06 is 3.87 eV, and without phonons nothing is absorbed between the two.", "The transition across r²SCAN+rVV10's least direct gap, at the zone-boundary point k = (0, 0.5, 0.5), is weak: its Kane energy 2|p|²/m is 0.05 eV, as a mean over polarisations. The first transition at that point whose mean Kane energy is 1 eV or more lies 1.62 eV higher.", "The polarisations' onsets lie close together: their spread, from where one reaches 1 per μm to where all do, is 0.04 eV.", "Up to 11 eV, the mean ε₂, smoothed by 0.1 eV, has peaks of 2.8 at 4.9 eV, 4.9 at 5.7 eV and 4.2 at 6.6 eV."]}, "run_times": {"this_property": ["HSE06 single point with band energies (58 atoms, 24 k-points, bands at 5 k-points): 29 s on 32 vCPUs (Intel Xeon).", "r²SCAN+rVV10 single point with independent-particle optics (58 atoms, 36 k-points, 18-point k-mesh for the optics, 229 bands, k·p interpolation between the k-points): 42 s on 16 vCPUs (Intel Xeon).", "r²SCAN+rVV10 single point with independent-particle optics (58 atoms, 36 k-points, 1 k-point for the optics, 79 empty bands): 37 s on 16 vCPUs (Intel Xeon).", "Together these used 37 vCPU-minutes."]}}